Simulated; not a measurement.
{"material": "Pd(001) on CaCO₃(10−14) (calcite structure)", "family": "metal films on oxides and halides", "design": {"metal": "Pd(001)", "substrate": "CaCO3(10-14)"}, "interface": "Pd(001) on CaCO₃(10−14) (calcite structure)", "metal_structure": "fcc", "model": "A clean film on a clean face, at 0 K. It is strained to a common cell with at least six of its atoms to a layer, and never to a smaller one or a multiple of that, even where the two lattices match, so it usually meets the face at many different sites. The work of adhesion is the work to part them, or twice the metal's surface energy if that is less. The contact angle follows from it by the Young–Dupré equation.", "method": "r²SCAN+rVV10 with PAW at 450 eV, in the DFT code. The learned potential PET-MAD searched for the face's reconstruction and the film's placing, and DFT relaxed the lowest that it found, with the ceramic's lower half held and the film's outer layers rigid. There is no dipole correction. Each material's crystal and surface energy, and an insulator's band edges, were calculated once beforehand, and aren't among this design's timed runs.", "check_against_measurements": {"summary": "The work of adhesion was compared with published wetting, mostly read at second hand (Harding 1970, Ogino 1973, Li 1992, Gladkikh 2015, and others). Nearly all is of liquid drops, whose works were divided by 0.78, the median ratio of the liquids' measured tensions to the calculated surface energies. On 46 pairs, changes were 0.73 J/m² off, against 0.84 for predicting none, but changes of substrate alone were no better than predicting none, and Fe, Co and Ni on silica came out about 1 J/m² too low. So the least change is supported only for a change of metal. A single contact angle, fitted to all pairs, does better, at 0.60. Pairs that reacted in the laboratory were left out, though some are allowed here, such as Ti on MgO. The angle was not scored, and the height and the barrier are unchecked. Three pairs that were found later, on Y₂O₃ and BaTiO₃, were missed by 0.4 to 0.6 J/m², and leave those figures nearly as they are. Only 16 of the listed crystals were compared, so the rest are unchecked, as are films of Sb, Bi and compounds.", "properties": {"work of adhesion": {"bar": "missed, with an error in a change of 0.73 J/m² where at most 0.45 was allowed, and 73% of signs right where 80% were needed", "least_change_taken_as_resolved": "0.8 J/m²"}}, "failed": {"a work of adhesion's change between two substrates": "an error in a change of 0.68 J/m², against a bar of 0.45 and 0.60 for predicting no change"}}, "work_of_adhesion_J_per_m2": 0.75, "work_to_part_J_per_m2": 0.75, "work_to_part_before_sides_relax_J_per_m2": 0.84, "work_to_part_by_PET_MAD_J_per_m2": 0.43, "given_back_as_sides_relax_J_per_m2": {"film": 0.03, "ceramic": 0.07}, "contact_angle_degrees": 130, "metal_surface_energy_J_per_m2": 2.1, "ceramic_surface_energy_mean_of_both_faces_J_per_m2": 0.64, "first_layer_above_highest_ceramic_atom_angstrom": 2.06, "first_layer_to_nearest_ceramic_atom": {"Pd–O": {"least_angstrom": 2.36, "mean_angstrom": 2.71, "film_atoms": 16, "film_atoms_near_the_least": 10, "near_means_within_angstrom": 0.35}, "Pd–Ca": {"least_angstrom": 2.99, "mean_angstrom": 3.43, "film_atoms": 16, "film_atoms_near_the_least": 6, "near_means_within_angstrom": 0.35}, "Pd–C": {"least_angstrom": 2.92, "mean_angstrom": 3.48, "film_atoms": 16, "film_atoms_near_the_least": 6, "near_means_within_angstrom": 0.35}}, "in_the_top_angstrom_of_a_cell_of_the_bare_face": "4 O, 2 C and 2 Ca", "area_angstrom2": 120.4, "film_principal_strains": [0.0327, -0.0376], "angle_as_laid_between_film_shortest_in_plane_bond_and_face_shortest_repeat_degrees": 47.0, "k_mesh": [3, 2, 1], "electron_barrier_with_HSE06_edges_eV": 4.15, "ceramic_HSE06_gap_on_its_mesh_eV": 7.19, "barrier_range_over_the_middle_atoms_eV": 0.19, "barrier_definition": "The bulk's HSE06 conduction edge, lined up on the electrostatic potential at the slab's middle atoms, less the slab's r²SCAN+rVV10 Fermi level. The range is the span of those atoms' line-ups. That span is between single sites of a thin, relaxed slab, and isn't the mean's error. In 173 test designs the innermost atoms alone moved the mean by at most about 0.25 eV.", "bulk_HSE06_and_r2SCAN_edges_seconds_on_16_CPUs": 52, "crystals": ["CaCO₃ is indexed in R-3c, with a = 4.994 Å, c = 16.799 Å, as DFT relaxed it. It started from the Crystallography Open Database's entry 9000965, which PET-MAD relaxed first."], "structure_relaxed_by_PET_MAD": {"cell_angstrom": [[-6.827, -4.242, 0.0], [7.906, -12.725, 0.0], [0.0, 0.0, 26.522]], "elements": ["O", "O", "O", "O", "O", "O", "Ca", "Ca", "Ca", "C", "C", "C", "C", "C", "C", "O", "O", "O", "Ca", "Ca", "Ca", "O", "O", "O", "O", "O", "O", "O", "O", "O", "O", "O", "O", "O", "O", "O", "Ca", "Ca", "Ca", "C", "C", "C", "C", "C", "C", "O", "O", "O", "Ca", "Ca", "Ca", "O", "O", "O", "O", "O", "O", "O", "O", "O", "O", "O", "O", "O", "O", "O", "Ca", "Ca", "Ca", "C", "C", "C", "C", "C", "C", "O", "O", "O", "Ca", "Ca", "Ca", "O", "O", "O", "O", "O", "O", "O", "O", "O", "Pd", "Pd", "Pd", "Pd", "Pd", "Pd", "Pd", "Pd", "Pd", "Pd", "Pd", "Pd", "Pd", "Pd", "Pd", "Pd", "Pd", "Pd", "Pd", "Pd", "Pd", "Pd", "Pd", "Pd", "Pd", "Pd", "Pd", "Pd", "Pd", "Pd", "Pd", "Pd", "Pd", "Pd", "Pd", "Pd", "Pd", "Pd", "Pd", "Pd", "Pd", "Pd", "Pd", "Pd", "Pd", "Pd", "Pd", "Pd", "Pd", "Pd", "Pd", "Pd", "Pd", "Pd", "Pd", "Pd", "Pd", "Pd", "Pd", "Pd", "Pd", "Pd", "Pd", "Pd"], "positions_angstrom": [[-0.38, -8.112, 5.501], [-3.015, -3.87, 5.501], [2.256, -12.354, 5.501], [3.876, -7.35, 5.5], [1.241, -3.108, 5.5], [6.512, -11.592, 5.5], [0.221, -11.637, 6.257], [-2.414, -7.395, 6.257], [-5.049, -3.153, 6.257], [-2.728, -10.549, 6.18], [-5.363, -6.307, 6.18], [-0.093, -14.79, 6.18], [0.654, -8.376, 6.18], [-1.981, -4.134, 6.18], [3.29, -12.618, 6.18], [-3.488, -9.5, 6.097], [-6.123, -5.259, 6.097], [-0.853, -13.742, 6.097], [3.62, -9.492, 6.256], [0.985, -5.25, 6.256], [6.255, -13.734, 6.256], [1.256, -9.523, 6.095], [-1.379, -5.281, 6.095], [3.892, -13.764, 6.095], [-1.699, -10.497, 6.98], [-4.334, -6.256, 6.98], [0.937, -14.739, 6.98], [1.159, -7.477, 6.979], [-1.476, -3.235, 6.979], [3.794, -11.718, 6.979], [3.626, -8.748, 8.45], [0.991, -4.506, 8.45], [6.261, -12.989, 8.45], [-1.745, -7.721, 8.451], [-4.381, -3.479, 8.451], [0.89, -11.963, 8.451], [1.618, -7.813, 9.227], [-1.018, -3.572, 9.227], [4.253, -12.055, 9.227], [1.229, -10.995, 9.227], [-1.407, -6.753, 9.227], [-4.042, -2.511, 9.227], [4.642, -8.874, 9.227], [2.007, -4.632, 9.227], [-0.628, -0.39, 9.227], [0.55, -9.902, 9.227], [-2.085, -5.661, 9.227], [3.185, -14.144, 9.227], [-1.796, -9.934, 9.227], [-4.431, -5.692, 9.227], [0.839, -14.176, 9.227], [2.686, -5.724, 9.227], [0.05, -1.483, 9.227], [5.321, -9.966, 9.227], [-0.407, -6.888, 10.023], [-3.036, -2.635, 10.018], [2.239, -11.127, 10.014], [-1.862, -12.158, 10.022], [-4.49, -7.909, 10.013], [0.784, -16.401, 10.018], [-1.971, -9.262, 11.472], [-4.459, -5.076, 11.503], [0.72, -13.446, 11.515], [2.156, -8.265, 11.463], [-0.392, -3.992, 11.52], [4.79, -12.351, 11.504], [-1.305, -12.538, 12.262], [-3.962, -8.315, 12.258], [1.449, -16.853, 12.257], [2.486, -7.275, 12.215], [-0.113, -2.98, 12.257], [5.213, -11.45, 12.318], [-0.923, -9.396, 12.208], [-3.46, -5.104, 12.312], [1.759, -13.632, 12.244], [1.816, -6.178, 12.165], [-0.818, -1.908, 12.189], [4.49, -10.395, 12.53], [2.116, -10.469, 12.26], [-0.499, -6.212, 12.268], [-3.149, -1.841, 12.26], [-0.237, -10.484, 12.153], [-2.84, -6.224, 12.521], [2.417, -14.733, 12.173], [3.49, -7.385, 13.008], [0.91, -3.02, 13.05], [6.334, -11.593, 12.91], [-0.565, -8.444, 12.988], [-3.078, -4.039, 12.9], [2.168, -12.694, 13.035], [-2.407, -14.713, 15.114], [-1.64, -12.082, 15.227], [-0.419, -17.907, 15.114], [0.308, -15.232, 15.054], [1.02, -12.524, 15.068], [-5.04, -14.152, 15.207], [1.632, -21.134, 15.074], [2.263, -18.406, 15.091], [3.002, -15.792, 15.114], [-3.088, -17.411, 15.098], [3.565, -24.217, 15.133], [4.316, -21.6, 15.205], [4.982, -18.993, 15.112], [-1.107, -20.573, 15.051], [7.014, -22.149, 15.133], [0.851, -23.712, 15.223], [-4.069, -15.8, 17.112], [-3.344, -13.132, 17.129], [-2.116, -18.964, 17.088], [-1.393, -16.313, 17.087], [-0.642, -13.675, 17.104], [0.069, -11.01, 17.108], [-0.134, -22.11, 17.104], [0.566, -19.5, 17.067], [1.301, -16.848, 17.085], [2.007, -14.203, 17.067], [1.871, -25.304, 17.136], [2.57, -22.654, 17.108], [3.269, -20.0, 17.111], [3.996, -17.374, 17.086], [5.287, -23.186, 17.137], [5.982, -20.531, 17.128], [-2.372, -14.716, 19.076], [-1.654, -12.065, 19.076], [-0.396, -17.897, 19.076], [0.323, -15.246, 19.076], [1.041, -12.595, 19.076], [-5.067, -14.186, 19.076], [1.581, -21.078, 19.076], [2.299, -18.427, 19.076], [3.018, -15.776, 19.076], [-3.091, -17.367, 19.076], [3.557, -24.26, 19.076], [4.276, -21.609, 19.076], [4.994, -18.958, 19.076], [-1.114, -20.548, 19.076], [6.971, -22.139, 19.076], [0.862, -23.73, 19.076], [-4.079, -15.776, 21.022], [-3.36, -13.125, 21.022], [-2.103, -18.958, 21.022], [-1.384, -16.306, 21.022], [-0.665, -13.655, 21.022], [0.053, -11.004, 21.022], [-0.126, -22.139, 21.022], [0.592, -19.488, 21.022], [1.311, -16.837, 21.022], [2.03, -14.186, 21.022], [1.85, -25.32, 21.022], [2.569, -22.669, 21.022], [3.288, -20.018, 21.022], [4.006, -17.367, 21.022], [5.264, -23.199, 21.022], [5.983, -20.548, 21.022]]}, "structure_relaxed_by_DFT": {"cell_angstrom": [[-6.827, -4.242, 0.0], [7.906, -12.725, 0.0], [0.0, 0.0, 26.522]], "elements": ["O", "O", "O", "O", "O", "O", "Ca", "Ca", "Ca", "C", "C", "C", "C", "C", "C", "O", "O", "O", "Ca", "Ca", "Ca", "O", "O", "O", "O", "O", "O", "O", "O", "O", "O", "O", "O", "O", "O", "O", "Ca", "Ca", "Ca", "C", "C", "C", "C", "C", "C", "O", "O", "O", "Ca", "Ca", "Ca", "O", "O", "O", "O", "O", "O", "O", "O", "O", "O", "O", "O", "O", "O", "O", "Ca", "Ca", "Ca", "C", "C", "C", "C", "C", "C", "O", "O", "O", "Ca", "Ca", "Ca", "O", "O", "O", "O", "O", "O", "O", "O", "O", "Pd", "Pd", "Pd", "Pd", "Pd", "Pd", "Pd", "Pd", "Pd", "Pd", "Pd", "Pd", "Pd", "Pd", "Pd", "Pd", "Pd", "Pd", "Pd", "Pd", "Pd", "Pd", "Pd", "Pd", "Pd", "Pd", "Pd", "Pd", "Pd", "Pd", "Pd", "Pd", "Pd", "Pd", "Pd", "Pd", "Pd", "Pd", "Pd", "Pd", "Pd", "Pd", "Pd", "Pd", "Pd", "Pd", "Pd", "Pd", "Pd", "Pd", "Pd", "Pd", "Pd", "Pd", "Pd", "Pd", "Pd", "Pd", "Pd", "Pd", "Pd", "Pd", "Pd", "Pd"], "positions_angstrom": [[-0.38, -8.112, 5.501], [-3.015, -3.87, 5.501], [2.256, -12.354, 5.501], [3.876, -7.35, 5.5], [1.241, -3.108, 5.5], [6.512, -11.592, 5.5], [0.221, -11.637, 6.257], [-2.414, -7.395, 6.257], [-5.049, -3.153, 6.257], [-2.728, -10.549, 6.18], [-5.363, -6.307, 6.18], [-0.093, -14.79, 6.18], [0.654, -8.376, 6.18], [-1.981, -4.134, 6.18], [3.29, -12.618, 6.18], [-3.488, -9.5, 6.097], [-6.123, -5.259, 6.097], [-0.853, -13.742, 6.097], [3.62, -9.492, 6.256], [0.985, -5.25, 6.256], [6.255, -13.734, 6.256], [1.256, -9.523, 6.095], [-1.379, -5.281, 6.095], [3.892, -13.764, 6.095], [-1.699, -10.497, 6.98], [-4.334, -6.256, 6.98], [0.937, -14.739, 6.98], [1.159, -7.477, 6.979], [-1.476, -3.235, 6.979], [3.794, -11.718, 6.979], [3.626, -8.748, 8.45], [0.991, -4.506, 8.45], [6.261, -12.989, 8.45], [-1.745, -7.721, 8.451], [-4.381, -3.479, 8.451], [0.89, -11.963, 8.451], [1.618, -7.813, 9.227], [-1.018, -3.572, 9.227], [4.253, -12.055, 9.227], [1.229, -10.995, 9.227], [-1.407, -6.753, 9.227], [-4.042, -2.511, 9.227], [4.642, -8.874, 9.227], [2.007, -4.632, 9.227], [-0.628, -0.39, 9.227], [0.55, -9.902, 9.227], [-2.085, -5.661, 9.227], [3.185, -14.144, 9.227], [-1.796, -9.934, 9.227], [-4.431, -5.692, 9.227], [0.839, -14.176, 9.227], [2.686, -5.724, 9.227], [0.05, -1.483, 9.227], [5.321, -9.966, 9.227], [-0.401, -6.884, 10.018], [-3.03, -2.634, 10.012], [2.245, -11.126, 10.008], [-1.857, -12.156, 10.018], [-4.488, -7.905, 10.01], [0.788, -16.396, 10.013], [-1.959, -9.21, 11.434], [-4.455, -5.056, 11.473], [0.761, -13.401, 11.486], [2.198, -8.287, 11.432], [-0.355, -3.988, 11.486], [4.815, -12.363, 11.472], [-1.277, -12.533, 12.261], [-3.949, -8.32, 12.254], [1.467, -16.842, 12.242], [2.514, -7.26, 12.141], [-0.092, -2.96, 12.209], [5.23, -11.434, 12.26], [-0.898, -9.379, 12.144], [-3.438, -5.096, 12.261], [1.801, -13.622, 12.208], [1.824, -6.176, 12.043], [-0.801, -1.894, 12.112], [4.492, -10.385, 12.448], [2.115, -10.465, 12.253], [-0.48, -6.199, 12.262], [-3.128, -1.832, 12.243], [-0.231, -10.478, 12.049], [-2.826, -6.222, 12.449], [2.442, -14.731, 12.109], [3.528, -7.316, 12.929], [0.922, -2.987, 13.016], [6.361, -11.546, 12.845], [-0.499, -8.442, 12.928], [-3.038, -4.033, 12.845], [2.228, -12.702, 13.015], [-2.432, -14.697, 15.063], [-1.654, -12.081, 15.188], [-0.437, -17.915, 15.073], [0.29, -15.23, 15.01], [0.982, -12.523, 15.037], [-5.067, -14.151, 15.17], [1.613, -21.164, 15.037], [2.25, -18.414, 15.024], [2.98, -15.804, 15.074], [-3.1, -17.417, 15.027], [3.559, -24.236, 15.059], [4.303, -21.619, 15.169], [4.988, -19.017, 15.062], [-1.118, -20.58, 15.009], [6.989, -22.152, 15.061], [0.851, -23.726, 15.187], [-4.079, -15.802, 17.034], [-3.361, -13.134, 17.064], [-2.121, -18.968, 17.014], [-1.402, -16.315, 17.016], [-0.655, -13.678, 17.042], [0.053, -11.013, 17.054], [-0.14, -22.12, 17.04], [0.564, -19.506, 17.0], [1.294, -16.848, 17.013], [2.001, -14.202, 17.001], [1.857, -25.312, 17.068], [2.562, -22.666, 17.053], [3.264, -20.006, 17.034], [3.991, -17.38, 17.015], [5.275, -23.197, 17.067], [5.973, -20.544, 17.063], [-2.377, -14.719, 18.977], [-1.659, -12.068, 18.977], [-0.401, -17.9, 18.977], [0.318, -15.249, 18.977], [1.036, -12.598, 18.977], [-5.072, -14.189, 18.977], [1.576, -21.082, 18.977], [2.294, -18.431, 18.977], [3.013, -15.78, 18.977], [-3.096, -17.37, 18.977], [3.552, -24.263, 18.977], [4.271, -21.612, 18.977], [4.989, -18.961, 18.977], [-1.119, -20.552, 18.977], [6.966, -22.142, 18.977], [0.857, -23.733, 18.977], [-4.084, -15.78, 20.923], [-3.366, -13.128, 20.923], [-2.108, -18.961, 20.923], [-1.389, -16.31, 20.923], [-0.67, -13.659, 20.923], [0.048, -11.008, 20.923], [-0.131, -22.142, 20.923], [0.587, -19.491, 20.923], [1.306, -16.84, 20.923], [2.025, -14.189, 20.923], [1.845, -25.323, 20.923], [2.564, -22.672, 20.923], [3.282, -20.021, 20.923], [4.001, -17.37, 20.923], [5.259, -23.203, 20.923], [5.978, -20.552, 20.923]]}, "run_times": ["search of a film's placings with PET-MAD (154 atoms): 178 s on 16 vCPUs (AMD EPYC).", "r²SCAN+rVV10 relaxation of a slab, 5 runs (64 to 154 atoms): 64 to 444 s each on 16 vCPUs (AMD EPYC, Intel Xeon).", "r²SCAN+rVV10 levels of a slab (154 atoms): 96 s on 16 vCPUs (AMD EPYC)."]}